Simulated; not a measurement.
{"formula": "SrGa2Sn", "space_group": "Pnma", "property": "optical response and colour of a metal", "method": {"name": "r²SCAN", "program": "dft", "known_error": "In our tests on 21 metals, its reflectance near 633 nm missed the measured one by 4 percentage points in the median, but by 19 to 28 in copper, TiN and AuAl₂, and in an earlier test by 38 in VN."}, "notes": ["The spectrum is that of independent particles, without local fields or spin–orbit coupling. The free electrons' damping isn't calculated, but taken as 0.1 eV. The transitions between bands are smeared by 0.1 eV, and their lifetimes, which would smooth peaks and dips, are left out.", "A reflectance is a flat surface's at normal incidence, and the colour is that of its mirror reflection in daylight. They and ε are means over polarisations. The film is free-standing and has that mean ε, and the sunlight is AM1.5G. The sphere is far smaller than the wavelength, and a value for a range is a mean over photon energy. The dip is the lowest clear local minimum from 390 to 750 nm, and its place is only rough.", "The lowest plasmon is taken as the first energy at which ε₁ rises through zero with an ε₂ under 2, or under 5 if that zero is sharp. The strongest peak of energy loss can lie far higher. Over 8 eV ε₁ often grazes zero, so the plasmon can be many eV wide, and another zero could have counted. Its energy hasn't been tested against measurement."], "values": {"unscreened_plasma_energy_of_free_electrons_eV": 2.75, "least_unscreened_plasma_energy_over_polarisations_eV": 1.68, "polarisation_of_plasmon_and_onset": "along b", "lowest_plasmon_eV": 12.26, "interband_onset_eV": null, "reflectance_percent": {"450 nm": 57, "550 nm": 59, "633 nm": 62, "650 nm": 63}, "permittivity_at_633_nm": {"ε1": -3.8, "ε2": 28}, "dip_in_reflectance": {"wavelength_nm": 460, "reflectance_percent": 57}, "interband_ε2": {"0.5 eV": 69, "0.75 eV": 40, "1 eV": 25, "1.25 eV": 29, "1.5 eV": 32, "2 eV": 27, "3 eV": 17, "5 eV": 5.3}, "plasmonic_quality_−ε1/ε2_at_633_nm": 0.14, "colour_CIELAB": {"L*": 82, "a*": 2, "b*": 3, "C*": 3}, "sunlight_absorbed_by_an_opaque_piece_percent": 39, "daylight_through_a_10_nm_film_percent": 20, "width_of_hyperbolic_range_eV": 0.05, "absorption_of_a_small_sphere_in_water_um2_per_um3": {"400 to 700 nm": 13, "700 to 1350 nm": 3.3}, "mean_interband_ε2_from_800_to_2500_nm": 35}, "structure": {"cell": {"a": 7.489, "b": 4.672, "c": 11.609}, "sites": [["Sr", "4c", 0.1347, 0.25, 0.1357], ["Ga", "4c", 0.032, 0.25, 0.6601], ["Ga", "4c", 0.1775, 0.25, 0.8541], ["Sn", "4c", 0.1503, 0.25, 0.432]], "relaxed_in": "r²SCAN", "starting_structure": "a calculated one from the Alexandria database"}, "ground_state": {"method": "r²SCAN", "program": "dft", "energy_above_hull_meV_per_atom": 68, "magnetic_order": "none"}, "notes_on_the_results": {"notes": ["The free electrons' plasma energy is 2.75 eV (1.7 along a, 4.1 along b and 1.7 along c). The plasmon is given for light polarised along b, where the crystal conducts best. With the transitions between bands, the lowest plasmon lies at 12.26 eV, where that polarisation's ε₁ rises through zero and ε₂, with the free electrons' part, is 0.20.", "Up to 8 eV, the mean ε₂ of the transitions between bands has a local peak of 33 at 1.6 eV. For light polarised along b, the ε₂ of the transitions between bands is already over 1 at 0.3 eV, the lowest energy that is looked at, so no onset is given. A clear window, in which it stays under 1 just above the plasmon, is looked for only where the plasmon lies under 5 eV.", "At 633 nm, by axis, ε is −1.5 + 29i along a, −13 + 23i along b and 3.0 + 31i along c. Depending on the polarisation, it reflects 60% along a, 68% along b and 59% along c, a contrast of 9 points.", "The absorption of a small sphere of it in water has no strong, clear peak between 0.5 and 5 eV, but rises to 92 μm² per μm³ by 5 eV. The sphere's plasmon needs ε₁ near −3.5 and a small ε₂.", "From 1.00 eV to 1.05 eV the crystal is hyperbolic: ε₁ is negative for one polarisation and positive for another, and in both larger in size than ε₂. The loss matters least at 1.04 eV, where ε is 21 + 20i along a, −32 + 30i along b and 24 + 25i along c. Its lower end is set by the positive ε₁, and just beyond it ε is 20 + 20i along a. Its upper end is set by the negative ε₁, and just beyond it ε is −29 + 30i along b."]}, "run_times": {"this_property": ["r²SCAN single point with independent-particle optics (16 atoms, 168 k-points, 84-point k-mesh for the optics, 234 bands, k·p interpolation between the k-points): 77 s on 16 vCPUs (Intel Xeon)."]}}